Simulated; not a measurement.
{"formula": "Cu2P7", "space_group": "C2/m", "property": "spin–orbit splittings at the band edges", "method": {"name": "r²SCAN with spin–orbit coupling", "program": "dft", "known_error": "In our tests on 11 semiconductors with no atom heavier than tellurium, r²SCAN's split-off energies were typically 5% under the measured ones (in Carrier and Wei, arXiv:cond-mat/0403409), while its gaps are usually too narrow, and its spin splittings have had only one test against measurement (Sakano et al., arXiv:1205.3005)."}, "notes": ["The bands, and so the gap, were made self-consistent with spin–orbit coupling, with no atom moved.", "The crystal has an inversion, which with time reversal keeps every level twofold, so no band's spins are split."], "values": {"r²SCAN_gap_without_the_coupling_eV": 0.8, "r²SCAN_gap_with_the_coupling_eV": 0.79, "valence_top_at": "Γ", "conduction_bottom_at": "Γ", "valence_spin_splitting_meV": 0, "valence_spin_splitting_coefficient_α_eV_Å": 0, "conduction_spin_splitting_meV": 0, "conduction_spin_splitting_coefficient_α_eV_Å": 0}, "structure": {"cell": {"a": 12.646, "b": 7.243, "c": 14.646, "beta": 107.51}, "sites": [["Cu", "4i", 0.0337, 0, 0.3557], ["Cu", "4i", 0.1562, 0, 0.9669], ["Cu", "4i", 0.2813, 0, 0.5732], ["Cu", "4i", 0.3809, 0, 0.2061], ["P", "4i", 0.1042, 0, 0.796], ["P", "4i", 0.2233, 0, 0.4074], ["P", "4i", 0.3462, 0, 0.0442], ["P", "4i", 0.472, 0, 0.6445], ["P", "8j", 0.0192, 0.2538, 0.5781], ["P", "8j", 0.0924, 0.2646, 0.0181], ["P", "8j", 0.1195, 0.3425, 0.1692], ["P", "8j", 0.2017, 0.2422, 0.6225], ["P", "8j", 0.2053, 0.2346, 0.7758]], "relaxed_in": "r²SCAN", "starting_structure": "a calculated one from the Materials Project"}, "ground_state": {"method": "r²SCAN", "program": "dft", "energy_above_hull_meV_per_atom": 0, "magnetic_order": "none"}, "notes_on_the_results": {"notes": ["Without the coupling, neither edge is a threefold level that lies clear of the other bands, so no split-off energy is given.", "The remaining notes are on the crystal's structure and ground state.", "At its size, the gap in r²SCAN is typically 20 to 40% too narrow, by our tests, and can be under half the real one."]}, "run_times": {"this_property": ["r²SCAN+SOC single point with band energies (36 atoms, 30 k-points, with a search for the band edges over many further k-points): 42 s on 16 vCPUs (AMD EPYC)."]}}